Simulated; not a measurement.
{"formula": "Eu2Mn(BO3)2", "space_group": "C2/m", "property": "magnetic ground state among collinear orders", "method": {"name": "r²SCAN+U (U = 1.7 eV on Mn)", "program": "dft", "known_error": "On oxides and halides with a U in our tests, it told rightly whether a magnet has a net moment or is an antiferromagnet in 158 of 184, missed measured ordered moments by 0.3 μB on average, and gave an order to 10 of 11 that really have none. Its competing phases and elements may have used any of our builds. Put on one zero, their energies agreed within 0.13 meV per atom in nine of ten, but about one magnetic run in fifty ended in another state."}, "notes": ["The moments are spins alone, and a site's is that within a sphere whose radius is about 0.4 of its atom's shortest bond.", "A label such as O1 counts that element's sites, in the structure's order.", "r²SCAN can make the volume of a compound of divalent Eu 5% too small.", "r²SCAN puts europium's filled 4f states too high, so the real gap may be much wider than r²SCAN's."], "caution": "Some of these results are doubtful; see the notes after them.", "values": {"magnetic_order": "ferrimagnetic", "kind_of_order_is_decided_in_this_method": true, "net_moment_μB_per_formula_unit": 9.0, "magnetisation_T": 0.81, "site_moments_μB": {"Eu": 6.77, "Mn": -4.24, "O1": -0.04, "O2": -0.04}, "list_of_orders": [{"order": "the ground state's order (spins opposed in none of the Mn–Mn pairs at 5.18 Å, none at 5.27 Å, none at 6.23 Å and all of the Eu–Mn pairs at 3.33 Å)", "energy_meV_per_magnetic_atom": -21}, {"order": "spins opposed in all of the Mn–Mn pairs at 5.18 Å, half at 5.27 Å, 1/3 at 6.23 Å and all of the Eu–Mn pairs at 3.33 Å", "energy_meV_per_magnetic_atom": -15.0}, {"order": "spins opposed in none of the Mn–Mn pairs at 5.18 Å, none at 5.27 Å, all at 6.23 Å and all of the Eu–Mn pairs at 3.33 Å", "energy_meV_per_magnetic_atom": -10.4}, {"order": "parallel spins", "energy_meV_per_magnetic_atom": 0}]}, "structure": {"cell": {"a": 9.171, "b": 5.179, "c": 6.232, "beta": 119.11}, "sites": [["Eu", "4i", 0.2069, 0, 0.6847], ["Mn", "2a", 0, 0, 0], ["B", "4i", 0.4451, 0, 0.2422], ["O", "4i", 0.2763, 0, 0.1553], ["O", "8j", 0.0333, 0.2706, 0.2844]], "relaxed_in": "r²SCAN+U (U = 1.7 eV on Mn)", "starting_structure": "a calculated one from the Alexandria database"}, "ground_state": {"method": "r²SCAN+U", "program": "dft", "energy_above_hull_meV_per_atom": 17}, "notes_on_the_results": {"notes": ["By their coarse meshes of k-points, the list's energies can be several meV off.", "The lowest calculated mixture of competing phases rests on the fitted energy of Mn, with which that metal's compounds are usually off by 0.1 eV for each of its atoms, and seldom by over 0.3. Alloys and other metal-rich compounds of Mn are left out in r²SCAN+U, and one of them might lower the mixture.", "Going by its formulas, the lowest mixture of competing phases holds more trivalent Eu than the crystal does. r²SCAN binds that ion too weakly, and so puts the crystal too low against that mixture.", "Spins are opposed in all of the Eu–Mn pairs at 3.33 Å and in none of the Eu–Eu pairs at 3.35 Å.", "This is the lowest state found from 13 collinear starts. The list's distances and energies, per Eu or Mn atom, are from rougher runs with fewer k-points, on the structure relaxed from parallel spins. With the full k-points, and relaxed only where that promised a gain, this state lies 21 meV per Eu or Mn atom below parallel spins. Relaxing this order promised next to no gain, so its structure is the one to which the parallel start relaxed. The list leaves out further states, from −7.8 up.", "The electrons with a U may settle in several states, and this is the lowest that a search found in this cell."]}}